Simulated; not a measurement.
{"formula": "Ba3Ru4Ga4", "space_group": "I-43m", "property": "electric field gradients and quadrupole couplings", "method": {"name": "r²SCAN", "program": "dft", "known_error": "In our tests on 74 crystals, 83 quadrupole couplings of various elements lay typically 10% from the measured ones, and within 25% four times in five, though small ones can be far off."}, "notes": ["The gradients are for atoms at rest. Vzz is the tensor's principal value of largest size. A coupling is the size of eQVzz/h, for the isotope's tabulated quadrupole moment Q (Stone, IAEA, INDC(NDS)-0833, 2021)."], "caution": "Some of these results are doubtful; see the notes after them.", "structure": {"cell": {"a": 7.917}, "sites": [["Ba", "6b", 0, 0.5, 0.5], ["Ru", "8c", 0.1201, 0.1201, 0.1201], ["Ga", "8c", 0.3065, 0.3065, 0.3065]], "relaxed_in": "r²SCAN", "starting_structure": "a calculated one from the Alexandria database"}, "values": {"sites": {"Ba": {"Vzz_1e21_V_per_m2": -13.9, "asymmetry": 0.0, "isotope": "137Ba", "quadrupole_coupling_size_MHz": 79.4, "highest_NQR_line_MHz": 39.7}, "Ru": {"Vzz_1e21_V_per_m2": -7.77, "asymmetry": 0.0, "isotope": "101Ru", "quadrupole_coupling_size_MHz": 86.4, "highest_NQR_line_MHz": 25.9}, "Ga": {"Vzz_1e21_V_per_m2": -10.8, "asymmetry": 0.0, "Vzz_axis": "along ⟨111⟩ (towards a neighbouring Ru)", "isotope": "69Ga", "quadrupole_coupling_size_MHz": 44.7, "highest_NQR_line_MHz": 22.4}}}, "ground_state": {"method": "r²SCAN", "program": "dft", "energy_above_hull_meV_per_atom": 75, "magnetic_order": "none"}, "notes_on_the_results": {"notes": ["Among the atoms of Ga, Vzz lies along 4 different directions.", "By Löwdin's projections, Ga's p orbital along the axis of Vzz holds 0.78 electrons, and the two across it 0.63 each on average. These counts move charge from anions to cations, so they compare only between sites with like neighbours, and to about 0.03 electron. In our tests an imbalance of under 0.2 electron followed the gradient poorly.", "At Ba and Ru, a coarser mesh of k-points may change the gradient by up to a quarter, or by 0.04 × 10²¹ V/m² where it is small."]}, "run_times": {"this_property": ["r²SCAN single point with electric field gradients, 2 runs (11 atoms): 41 s (8×8×8 k-mesh) and 58 s (10×10×10 k-mesh) on 4 vCPUs (Intel Xeon).", "r²SCAN single point (11 atoms, 8×8×8 k-mesh): 48 s on 4 vCPUs (Intel Xeon).", "Together these used 9.8 vCPU-minutes."]}}